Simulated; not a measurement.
{"formula": "Zr2PdGa3", "space_group": "Cm", "property": "plasma frequency and Fermi velocity", "method": {"name": "r²SCAN", "program": "The DFT code and BoltzTraP2 26.3.1", "known_error": "In our tests on 28 metals, its plasma frequencies missed the measured ones by 13% in the median and were mostly too high, most of all in the magnets Fe and FeSn, at 1.7 and 2.6 times the measured."}, "notes": ["BoltzTraP2 interpolated the bands from 580 irreducible k-points. The sums over the Fermi surface are at 300 K, without spin–orbit coupling. The plasma frequency is Drude's, unscreened. All electrons are taken to have one mean free path λ, which isn't calculated. Correlations that make electrons heavier are left out."], "values": {"plasma_frequency_eV": 3.39, "rms_fermi_velocity_1e5_m_per_s": 4.3, "resistivity_times_mean_free_path_1e-16_ohm_m2": 18.9, "lowest_plasma_frequency_eV": 3.07, "highest_plasma_frequency_eV": 3.93, "resistivity_times_mean_free_path_along_best_axis_1e-16_ohm_m2": 14.5, "resistivity_times_mean_free_path_along_worst_axis_1e-16_ohm_m2": 22.6}, "structure": {"cell": {"a": 10.007, "b": 4.222, "c": 6.599, "beta": 131.24}, "sites": [["Zr", "2a", 0, 0, 0], ["Zr", "2a", 0.0833, 0, 0.5842], ["Pd", "2a", 0.3725, 0, 0.1883], ["Ga", "2a", 0.377, 0, 0.5903], ["Ga", "2a", 0.6939, 0, 0.4154], ["Ga", "2a", 0.7047, 0, 0.9959]], "relaxed_in": "r²SCAN", "starting_structure": "a calculated one from the Alexandria database"}, "ground_state": {"method": "r²SCAN", "program": "dft", "energy_above_hull_meV_per_atom": 14, "magnetic_order": "none"}, "notes_on_the_results": {"notes": ["The plasma frequency is 3.93 eV at 9° from the normal to the bc plane, 3.11 along b and 3.07 at 9° from c, with a root mean square of 3.39. On their own k-mesh, these sums have 0.42 states per eV and atom at the Fermi level.", "The resistivity times λ is 14.5 × 10⁻¹⁶ Ω m² at 11° from the normal to the bc plane, 22.2 at 11° from c and 22.6 along b, with a harmonic mean of 18.9."]}, "run_times": {"this_property": ["r²SCAN single point with band energies (6 atoms, 450 k-points, bands at 205 k-points): 41 s on 4 vCPUs (AMD EPYC).", "r²SCAN single point with band energies, 2 runs (6 atoms, 450 k-points): 15 s (bands at 320 k-points) and 17 s (bands at 580 k-points) on 16 vCPUs (AMD EPYC).", "BoltzTraP2, band interpolation and Boltzmann transport, 2 runs (6 atoms, 5 bands): 5 s (205 irreducible k-points) and 5 s (580 irreducible k-points) on 4 vCPUs (Intel Xeon).", "Together these used 12 vCPU-minutes."]}}